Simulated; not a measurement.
{"formula": "AuAsOS", "space_group": "P2_1", "property": "point defect", "of": {"defect": "F on O's site", "site": ["O", "2a", 0.0804, -0.077, 0.466]}, "method": {"name": "r²SCAN supercell at one k-point, searched from several starting structures in PBEsol, corrected for its size, and set against HSE06's band edges", "program": "VASP 6.6.1, with our DFT code for the band edges and the permittivity, and pydefect 0.10.1 for the correction"}, "notes": ["The remaining notes are on the crystal's structure and ground state.", "In our tests on compounds of Rh, Ir, Pd, Pt or Au with oxygen or a halogen, the gap in r²SCAN was typically 30 to 50% narrower than HSE06's, which may itself be too wide.", "With spin–orbit coupling a gap in r²SCAN is usually too narrow, so it needn't be nearer the real one than the gap without."], "caution": "Some of these results are doubtful; see the notes after them.", "structure": {"cell": {"a": 6.607, "b": 4.559, "c": 12.325, "beta": 98.16}, "sites": [["Au", "2a", 0.0544, 0, 0.1866], ["Au", "2a", 0.3406, 0.2102, -0.0003], ["As", "2a", 0.0335, 0.7502, 0.5926], ["As", "2a", 0.452, 0.3899, 0.7046], ["O", "2a", 0.0804, -0.077, 0.466], ["O", "2a", 0.2971, 0.6286, 0.6151], ["S", "2a", 0.2229, 0.2003, 0.8141], ["S", "2a", 0.3598, 0.2465, 0.1874]], "relaxed_in": "r²SCAN", "starting_structure": "a calculated one from the Open Quantum Materials Database"}, "values": {"host_band_gap_eV": 2.87, "stable_charges": [1, 0, -1], "transition_levels": [{"charges": "+1/0", "above_valence_band_eV": 1.47, "below_conduction_band_eV": 1.4}, {"charges": "0/-1", "above_valence_band_eV": 1.54, "below_conduction_band_eV": 1.33}], "formation_energy_with_fermi_level_at_valence_band_top_eV": {"+1": -0.34, "0": 1.13, "-1": 2.66}, "formation_energy_with_fermi_level_in_mid_gap_eV": 1.09, "growth_for_these_energies": {"favours_the_defect": "most", "chemical_potentials_from_elements_at_0_K_eV": {"F": -2.98, "O": -1.95}, "in_equilibrium_with": ["the phases into which the crystal would decompose, in its place", "solid As₂O₃ from the Materials Project", "solid AuS from our own calculations", "solid Au₂AsS₂ from our own calculations", "solid AsOF from Alexandria"]}, "unpaired_electrons": {"+1": 0, "0": 1, "-1": 0}, "capture_of_a_carrier": {"charge_before": 0, "captures": "hole", "zero_phonon_line_eV": 1.47, "relaxation_energy_eV": 0.32, "mean_phonon_energy_meV": 51, "huang_rhys_factor": null, "classical_barrier_to_nonradiative_capture_eV": 1.04, "emission_peak_if_radiative_eV": 1.15, "emission_width_at_300_K_eV": 0.35}}, "ground_state": {"method": "r²SCAN", "program": "our DFT code", "energy_above_hull_meV_per_atom": 65, "magnetic_order": "none"}, "notes_on_the_results": {"notes": ["Charges from +1 to −1 were calculated, in a supercell of 64 atoms whose images lie 11.3 Å apart. There, at one mean-value k-point, away from Γ, VASP relaxed 13 defect structures with PBEsol, and then, with r²SCAN, the best at each charge that the defect held. A relaxation stops, often at its first step in the second functional, once it is predicted to gain under 4 meV more in the first or 8 meV in the second, and that gain is counted. One that runs out of steps may have up to 50 meV left. The size correction (after Kumagai and Oba) uses a static permittivity of 6.1 to 8.6 by axis. Of two sites it is on the one that is lowest at a charge of +1, by 0.05 eV in PBEsol. Its other charges were started only there, and on another site its levels may differ.", "Aligned by the mean electrostatic potential, HSE06's valence-band top lies 0.32 eV below r²SCAN's, and its conduction-band bottom 0.25 eV above r²SCAN's, whose gap is 2.29 eV with the supercell's settings. These values leave out spin–orbit coupling, which narrows the ground state's gap by 0.14 eV. Unless it is said below, a deep level stays put while those edges move, so its depth changes by that edge's shift.", "At a charge of +1, it has 1 As at 1.83 Å, where O had 2 As at 1.78 to 1.81 Å (of which 1 As is now 2.44 Å away). At a charge of 0, with one unpaired electron and 62% of the atoms' spin on one As and one Au, it has 1 As at 1.78 Å, where O had 2 As at 1.78 to 1.81 Å (of which 1 As is now 2.87 Å away), and lies 0.6 Å off the site. At a charge of −1, it has 1 As at 1.79 Å, where O had 2 As at 1.78 to 1.81 Å (of which 1 As is now 2.87 Å away), and one As atom has moved 1.0 Å away from the defect's site.", "These energies put the crystal 65 meV per atom above its competing phases of other formulas, so it is taken as level with them, which narrows the chemical potentials' range or fixes them.", "At a charge of 0 the defect can capture a hole from the valence-band top, which frees 1.47 eV. The atoms then move, by 4.8 amu^½ Å in mass-weighted distance, and give 0.32 eV to phonons, so the emission peaks at 1.15 eV. Of that relaxation, 0.07 eV is the correction for the cell's size, mostly for the ions' polarisation beyond it. The motion and its forces are only those within the cell. By the forces that set off that motion, the phonons' mean energy is 51 meV, and so the Huang–Rhys factor is 6.2. That makes the band 0.30 eV wide at half its height in the cold, and 0.35 eV at 300 K. The two states' parabolas cross 1.0 eV up, which is the classical barrier to capture without light. Any error in HSE06's gap passes into these energies. Stiff modes rule the phonons' mean energy, and far softer ones the atoms' motion, so that Huang–Rhys factor can't be trusted. In our tests in GaN, this method's emission peaks were 0.15 to 0.9 eV too low.", "At a charge of −1 at least one starting structure didn't settle, or rearranged the whole cell, and is left out.", "F₂ and O₂ are taken as no richer than at 1000 K and 1 bar, and all else is at 0 K. With the Fermi level less than 0.34 eV above the valence-band top, or less than 0.20 eV below the conduction-band bottom, its energy is below zero, so it would form until it had pushed the Fermi level back. No growth is in equilibrium with so unstable a crystal. Its own atoms' chemical potentials are on average 0.07 eV higher than those that are used, and one element's may be many times that, which would shift the formation energies, but not the levels.", "The charge 0 is stable by only 0.03 eV, which is within this method's error, so it may not be stable at all. Only the nearest neighbours are listed, so longer bonds may be left out. HSE06 often makes so wide a gap too narrow, by a few tenths of an eV or, in the widest, by over 2 eV, so levels may lie further from one edge or both than is given, and one just inside the true gap may be missed. The edges' error also passes into the formation energies of charged states, and of those with a shallow or localised carrier.", "The remaining notes are on the crystal's structure and ground state.", "The crystal's relaxation moved far from the starting structure."], "on_the_method": {"known_error": "Twenty donors' levels were 0.15 eV from measured ones on average, but the seven deeper than 0.1 eV were 0.4 off and the worst 1.4; formation energies were 0.5 eV off for Schottky and Frenkel pairs, nearly all in halides, and a like calculation of neutral oxygen vacancies was 0.8 eV off."}}, "run_times": {"this_property": ["Our DFT code, r²SCAN single point (16 atoms, 32 k-points): 29 s on 4 vCPUs (Intel Xeon).", "Our DFT code, HSE06 single point with band energies (16 atoms, 32 k-points, bands at 6 k-points): 2.5 min on 16 vCPUs (AMD EPYC).", "Our DFT code, r²SCAN single point with band energies (16 atoms, 70 k-points, bands at 4 k-points): 69 s on 4 vCPUs (Intel Xeon).", "Our DFT code, r²SCAN DFPT Γ-point phonons, permittivity and Born charges with their ground state (16 atoms, 40 k-points, further k-points of its own for the field's response): 53 s on 16 vCPUs (AMD EPYC).", "pydefect, finite-size charge corrections, 14 runs: 2 to 4 s each on 4 vCPUs (Intel Xeon), summing to 37 s.", "Its runs, timed or not, include those on the perfect crystal, and any on an element, but not those behind its hull of competing phases."]}}